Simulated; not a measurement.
{"subject": "Diffusion of Cl along the (10-13)[1-210] symmetric tilt boundary of Ru (hcp)", "series": ["Solutes and the host's own atoms diffusing along the (10-13)[1-210] symmetric tilt boundary of Ru (hcp), in which the moving element changes", "Diffusion of Cl along grain boundaries of Ru (hcp), in which the boundary changes", "Diffusion of Cl along the (10-13)[1-210] symmetric tilt boundary of metals, in which the host changes"], "method": "Plane-wave PAW r²SCAN, at a cutoff of 450 eV, with no spin–orbit coupling, zero-point energy, tunnelling or entropy. The periodic cell has 132 sites and one defect, 8.1 Å from its images. Its size is fixed, as are the atoms at its second boundary, 13.5 Å away. The perfect crystal's cell has 96 sites, and meshes that are about as dense. A learned potential proposed the defect's forms and the hops between them, some of several atoms at once, within about 4.5 Å of the boundary. An optimiser of ours then relaxed on r²SCAN's forces the forms that might be lowest, and the forms and saddles of the lowest routes, aiming at 0.03 eV/Å, on 6 k-points and with a Gaussian smearing of 0.25 eV. Those runs had no spin. It passed by those of the host's hops that the potential, corrected by the case's DFT results, put about 0.3 eV or more under their route's top. Hops in which atoms pass from site to site in a ring round the cell were left out. Each relaxed hop was traced from end to end, in steps that move no atom by more than about 1 Å, so a short one may have no points but its ends and its top. No frequencies were calculated. Each energy is a single point on 30 k-points, with a search for lower electronic states, extrapolated from a smearing of 0.15 eV. There the program solves a few k-points and interpolates to the rest, and the search's trials take a coarser mesh. The other methods are such single points on r²SCAN's deciding structures, on 30 k-points, scaled to their own volume of Ru: PBEsol (390 eV, lengths × 0.9954) and RPBE (390 eV, lengths × 1.0116). Lengths, charges and moments are r²SCAN's. A route is a chain of hops that carries Cl on without end, at least partly along the named direction, and its migration barrier is its highest point over that defect's lowest form. A guest and its vacancy or extra atom travel together, within about half the cell's width, so routes on which they part are left out. Each activation energy counts from the lowest state in its own cell, so where the boundary binds the mover it can have a higher one than the crystal and still carry more. An activation energy adds the cost of forming that defect from the lowest state of Cl in the same cell, with the host's atoms taken from or given to the perfect crystal.", "known_errors": "In random cases without a gap, a second search, twice as hard and on another potential, changed the easiest direction's value by 0.03 eV on average (2% of the mean value), and by over 0.1 eV in 4 of 32, and the other direction's by 0.02 eV on average (1% of the mean value), and by over 0.1 eV in 3 of 32. In tests, mostly of metals' grain boundaries, a new search in a cell of about twice the area changed the easiest direction's value by 0.15 eV on average (8% of the mean value), and by over 0.1 eV in 7 of 12, and the other direction's by 0.13 eV on average (6% of the mean value), and by over 0.1 eV in 3 of 11. One ordered boundary or interface at 0 K isn't a real one, which is more disordered and has many routes.", "lab_check": "This sort missed its lab check, of activation energies in metals. Differences between guests in one metal were off by 0.41 eV, or 148% of their measured size. Differences between metals' self-diffusion were off by 0.50 eV, or 54% of their measured size. Most guests' measurements are of the triple product, which includes segregation, and were compared with the route's top over the guest in the perfect crystal. The median of three of our higher-energy boundaries stood for a polycrystal. Each was taken in its easiest direction, though a real polycrystal needs the harder ones too.", "clean_boundary": {"method": "r²SCAN", "crystal": "hcp", "disorientation_deg": 62.47, "energy_J_m2": 0.772, "excess_volume_A": 0.11, "work_of_separation_J_m2": 5.85, "roomiest_hole_radius_A": 2.06, "roomiest_hole_radius_in_the_bulk_A": 1.89, "repeat_in_coincidence_cells": 1, "found_by": "A search of 1,768 trials on interatomic potentials, ranked by the learned PET-MAD, varied the grains' slide, the boundary's number of atoms and its repeat, at the crystal's composition. r²SCAN relaxed the lowest candidates, and this is the lowest of those that ended soundly, or the simplest that ties with it."}, "in_the_perfect_crystal": [{"defect": "Cl on a site", "searched": {"PET-MAD": {"starts": 5, "forms": 1}, "r²SCAN": {"forms": 1}}, "forms": [{"form": "A", "Cl": {"neighbours_A": {"Ru": [2.31, 2.31, 2.31]}, "next_atom_beyond_those_A": 2.82, "Voronoi_volume_A3": 14.2, "from_the_nearest_Ru_site_A": 0.53, "Bader_charge_e": -0.48}, "over_the_lowest_form_eV": {"r²SCAN": 0.0}}], "lowest_form_over_the_lowest_state_of_Cl_here_eV": {"r²SCAN": 0.0, "PBEsol": 0.0, "RPBE": 0.0}}, {"defect": "Cl in place of Ru, with one Ru vacancy", "searched": {"PET-MAD": {"starts": 40, "forms": 15, "paths": 61}, "r²SCAN": {"forms": 2, "paths": 2, "further_tops_looked_at": 4}}, "forms": [{"form": "A", "Cl": {"neighbours_A": {"Ru": [2.37, 2.37, 2.37, 2.37]}, "next_atom_beyond_those_A": 3.05, "Voronoi_volume_A3": 17.1, "from_the_nearest_Ru_site_A": 1.31, "Bader_charge_e": -0.52}, "emptiest_Ru_site_before_it_was_emptied": {"neighbours_A": {"Ru": [2.64, 2.64, 2.64, 2.64, 2.64, 2.64, 2.7, 2.7, 2.7, 2.7, 2.7, 2.7]}, "next_atom_beyond_those_A": 3.78, "Voronoi_volume_A3": 13.5}, "nearest_atom_to_that_site_now_A": 1.33, "Cl_to_that_A": 1.33, "over_the_lowest_form_eV": {"r²SCAN": 0.0}}, {"form": "B", "Cl": {"neighbours_A": {"Ru": [2.34, 2.34, 2.34, 2.51, 2.96, 2.96, 2.97, 2.97]}, "next_atom_beyond_those_A": 3.54, "Voronoi_volume_A3": 16.9, "from_the_nearest_Ru_site_A": 1.35, "Bader_charge_e": -0.53}, "emptiest_Ru_site_before_it_was_emptied": {"neighbours_A": {"Ru": [2.64, 2.64, 2.64, 2.64, 2.64, 2.64, 2.7, 2.7, 2.7, 2.7, 2.7, 2.7]}, "next_atom_beyond_those_A": 3.78, "Voronoi_volume_A3": 13.5}, "nearest_atom_to_that_site_now_A": 1.35, "Cl_to_that_A": 1.35, "over_the_lowest_form_eV": {"r²SCAN": 0.09}}], "lowest_form_over_the_lowest_state_of_Cl_here_eV": {"r²SCAN": 1.2, "PBEsol": 1.57, "RPBE": 1.21}, "main_hops": [{"hop": 1, "between_forms": ["B", "B"], "atoms_that_move_A": [["Ru", 2.81], ["Cl", 1.24]], "Cl_at_the_top": {"neighbours_A": {"Ru": [2.3, 2.39, 2.39, 2.4, 2.4, 2.79, 2.81, 2.9, 2.9, 2.9, 2.9]}, "next_atom_beyond_those_A": 3.6, "Voronoi_volume_A3": 12.8, "Bader_charge_e": -0.57}, "top_over_its_two_ends_eV": {"r²SCAN": [2.84, 2.84]}, "top_over_the_lowest_form_eV": {"r²SCAN": 2.93}}, {"hop": 2, "between_forms": ["A", "B"], "atoms_that_move_A": [["Ru", 2.73], ["Cl", 1.34]], "Cl_at_the_top": {"neighbours_A": {"Ru": [2.33, 2.4, 2.42, 2.44, 2.46]}, "next_atom_beyond_those_A": 2.76, "Voronoi_volume_A3": 13.5, "Bader_charge_e": -0.55}, "top_over_its_two_ends_eV": {"r²SCAN": [2.97, 2.88]}, "top_over_the_lowest_form_eV": {"r²SCAN": 2.97}}], "lowest_route_in_any_direction": {"hops_in_a_repeat": 3, "repeat_A": 2.7, "highest_hop": 2, "migration_barrier_eV": {"r²SCAN": 2.97, "PBEsol": 2.86, "RPBE": 2.73}}}, {"defect": "Cl as an interstitial, or on a site beside an interstitial Ru atom", "searched": {"PET-MAD": {"starts": 57, "forms": 6, "paths": 45}, "r²SCAN": {"forms": 2, "paths": 1}}, "forms": [{"form": "A", "Cl": {"neighbours_A": {"Ru": [2.11, 2.11, 2.11, 2.18, 2.18, 2.18]}, "next_atom_beyond_those_A": 3.3, "Voronoi_volume_A3": 9.9, "from_the_nearest_Ru_site_A": 1.81, "Bader_charge_e": -0.65}, "over_the_lowest_form_eV": {"r²SCAN": 0.0}}, {"form": "B", "Cl": {"neighbours_A": {"Ru": [2.04, 2.06, 2.06, 2.06]}, "next_atom_beyond_those_A": 2.77, "Voronoi_volume_A3": 11.5, "from_the_nearest_Ru_site_A": 1.51, "Bader_charge_e": -0.51}, "over_the_lowest_form_eV": {"r²SCAN": 0.1}}], "lowest_form_over_the_lowest_state_of_Cl_here_eV": {"r²SCAN": 3.12, "PBEsol": 3.12, "RPBE": 3.0}, "main_hops": [{"hop": 1, "between_forms": ["A", "B"], "atoms_that_move_A": [["Cl", 1.67]], "Cl_at_the_top": {"neighbours_A": {"Ru": [2.03, 2.03, 2.03]}, "next_atom_beyond_those_A": 2.45, "Voronoi_volume_A3": 10.7, "Bader_charge_e": -0.61}, "top_over_its_two_ends_eV": {"r²SCAN": [0.89, 0.79]}, "top_over_the_lowest_form_eV": {"r²SCAN": 0.89}}], "lowest_route_in_any_direction": {"hops_in_a_repeat": 2, "repeat_A": 2.7, "highest_hop": 1, "migration_barrier_eV": {"r²SCAN": 0.89, "PBEsol": 0.96, "RPBE": 0.82}}}], "at_the_boundary": [{"defect": "Cl on a site", "searched": {"PET-MAD": {"starts": 24, "forms": 8}, "r²SCAN": {"forms": 1}}, "forms": [{"form": "A", "Cl": {"height_A": 1.07, "neighbours_A": {"Ru": [2.36, 2.39, 2.42, 2.43]}, "next_atom_beyond_those_A": 2.8, "Voronoi_volume_A3": 14.8, "from_the_nearest_Ru_site_A": 0.56, "Bader_charge_e": -0.53}, "over_the_lowest_form_eV": {"r²SCAN": 0.0}}], "lowest_form_over_the_lowest_state_of_Cl_here_eV": {"r²SCAN": 0.0, "PBEsol": 0.0, "RPBE": 0.0}}, {"defect": "Cl in place of Ru, with one Ru vacancy", "searched": {"PET-MAD": {"starts": 174, "forms": 142, "paths": 461}, "r²SCAN": {"forms": 14, "paths": 11, "further_tops_looked_at": 10}}, "forms": [{"form": "A", "Cl": {"height_A": 0.87, "neighbours_A": {"Ru": [2.39, 2.4, 2.44, 2.44, 2.58]}, "next_atom_beyond_those_A": 2.91, "Voronoi_volume_A3": 16.5, "from_the_nearest_Ru_site_A": 1.41, "Bader_charge_e": -0.53}, "emptiest_Ru_site_before_it_was_emptied": {"height_A": 1.26, "neighbours_A": {"Ru": [2.51, 2.6, 2.6, 2.6, 2.65, 2.65, 2.7, 2.7, 2.7, 2.7, 2.78]}, "next_atom_beyond_those_A": 3.69, "Voronoi_volume_A3": 13.8}, "nearest_atom_to_that_site_now_A": 1.42, "Cl_to_that_A": 1.42, "over_the_lowest_form_eV": {"r²SCAN": 0.0}}, {"form": "B", "Cl": {"height_A": 0.0, "neighbours_A": {"Ru": [2.45, 2.47, 2.48]}, "next_atom_beyond_those_A": 3.03, "Voronoi_volume_A3": 18.6, "from_the_nearest_Ru_site_A": 1.25, "Bader_charge_e": -0.52}, "emptiest_Ru_site_before_it_was_emptied": {"height_A": 1.26, "neighbours_A": {"Ru": [2.51, 2.6, 2.6, 2.6, 2.65, 2.65, 2.7, 2.7, 2.7, 2.7, 2.78]}, "next_atom_beyond_those_A": 3.69, "Voronoi_volume_A3": 13.8}, "nearest_atom_to_that_site_now_A": 1.26, "Cl_to_that_A": 1.26, "over_the_lowest_form_eV": {"r²SCAN": 0.09}}, {"form": "C", "Cl": {"height_A": 0.88, "neighbours_A": {"Ru": [2.28, 2.32, 2.4, 2.41]}, "next_atom_beyond_those_A": 2.71, "Voronoi_volume_A3": 14.7, "from_the_nearest_Ru_site_A": 0.76, "Bader_charge_e": -0.54}, "emptiest_Ru_site_before_it_was_emptied": {"height_A": 1.26, "neighbours_A": {"Ru": [2.51, 2.6, 2.6, 2.6, 2.65, 2.65, 2.7, 2.7, 2.7, 2.7, 2.78]}, "next_atom_beyond_those_A": 3.69, "Voronoi_volume_A3": 13.8}, "nearest_atom_to_that_site_now_A": 2.41, "Cl_to_that_A": 3.07, "over_the_lowest_form_eV": {"r²SCAN": 1.09}}, {"form": "D", "Cl": {"height_A": 2.54, "neighbours_A": {"Ru": [2.31, 2.33, 2.34, 2.63, 2.89, 2.9, 2.92, 2.93]}, "next_atom_beyond_those_A": 3.46, "Voronoi_volume_A3": 16.8, "from_the_nearest_Ru_site_A": 1.35, "Bader_charge_e": -0.53}, "emptiest_Ru_site_before_it_was_emptied": {"height_A": 2.62, "neighbours_A": {"Ru": [2.6, 2.6, 2.62, 2.62, 2.62, 2.63, 2.7, 2.7, 2.72, 2.72, 2.78, 2.78]}, "next_atom_beyond_those_A": 3.76, "Voronoi_volume_A3": 13.5}, "nearest_atom_to_that_site_now_A": 1.37, "Cl_to_that_A": 1.37, "over_the_lowest_form_eV": {"r²SCAN": 1.75}}, {"form": "E", "Cl": {"height_A": 2.99, "neighbours_A": {"Ru": [2.28, 2.33, 2.33]}, "next_atom_beyond_those_A": 2.8, "Voronoi_volume_A3": 14.1, "from_the_nearest_Ru_site_A": 0.5, "Bader_charge_e": -0.49}, "emptiest_Ru_site_before_it_was_emptied": {"height_A": 1.33, "neighbours_A": {"Ru": [2.6, 2.64, 2.64, 2.65, 2.65, 2.66, 2.7, 2.7, 2.71, 2.71, 2.78, 2.78]}, "next_atom_beyond_those_A": 3.75, "Voronoi_volume_A3": 13.7}, "nearest_atom_to_that_site_now_A": 2.55, "Cl_to_that_A": 4.7, "over_the_lowest_form_eV": {"r²SCAN": 3.26}}], "lowest_form_over_the_lowest_state_of_Cl_here_eV": {"r²SCAN": 0.83, "PBEsol": 1.04, "RPBE": 0.82}, "main_hops": [{"hop": 1, "between_forms": ["C", "B"], "atoms_that_move_A": [["Ru", 2.83], ["Cl", 1.08]], "Cl_at_the_top": {"height_A": 0.74, "neighbours_A": {"Ru": [2.27, 2.38, 2.41, 2.57, 2.62]}, "next_atom_beyond_those_A": 2.96, "Voronoi_volume_A3": 15.2, "Bader_charge_e": -0.52}, "top_over_its_two_ends_eV": {"r²SCAN": [1.07, 2.07]}, "top_over_the_lowest_form_eV": {"r²SCAN": 2.17}}, {"hop": 2, "between_forms": ["E", "D"], "atoms_that_move_A": [["Ru", 2.77], ["Cl", 1.42]], "Cl_at_the_top": {"height_A": 2.58, "neighbours_A": {"Ru": [2.31, 2.34, 2.36, 2.42]}, "next_atom_beyond_those_A": 2.67, "Voronoi_volume_A3": 14.3, "Bader_charge_e": -0.53}, "top_over_its_two_ends_eV": {"r²SCAN": [0.68, 2.19]}, "top_over_the_lowest_form_eV": {"r²SCAN": 3.94}}], "lowest_route_along_[1-210]": {"hops_in_a_repeat": 4, "repeat_A": {"[1-210]": 2.7, "[30-3-2]": 0.0}, "highest_hop": 1, "migration_barrier_eV": {"r²SCAN": 2.17, "PBEsol": 2.18, "RPBE": 1.99}}, "lowest_route_along_[30-3-2]": {"hops_in_a_repeat": 10, "repeat_A": {"[1-210]": 1.35, "[30-3-2]": 8.22}, "highest_hop": 2, "migration_barrier_eV": {"r²SCAN": 3.94, "PBEsol": 4.03, "RPBE": 3.67}}}, {"defect": "Cl as an interstitial, or on a site beside an interstitial Ru atom", "searched": {"PET-MAD": {"starts": 131, "forms": 41, "paths": 554}, "r²SCAN": {"forms": 10, "paths": 10, "further_tops_looked_at": 19}}, "forms": [{"form": "A", "Cl": {"height_A": 0.0, "neighbours_A": {"Ru": [2.2, 2.2, 2.23, 2.23, 2.23, 2.23]}, "next_atom_beyond_those_A": 2.68, "Voronoi_volume_A3": 10.2, "from_the_nearest_Ru_site_A": 2.01, "Bader_charge_e": -0.7}, "over_the_lowest_form_eV": {"r²SCAN": 0.0}}, {"form": "B", "Cl": {"height_A": 0.0, "neighbours_A": {"Ru": [2.12, 2.12, 2.12, 2.12]}, "next_atom_beyond_those_A": 2.74, "Voronoi_volume_A3": 12.1, "from_the_nearest_Ru_site_A": 1.59, "Bader_charge_e": -0.55}, "over_the_lowest_form_eV": {"r²SCAN": 0.7}}, {"form": "C", "Cl": {"height_A": 1.27, "neighbours_A": {"Ru": [2.08, 2.17, 2.17, 2.19, 2.19]}, "next_atom_beyond_those_A": 2.64, "Voronoi_volume_A3": 11.0, "from_the_nearest_Ru_site_A": 1.39, "Bader_charge_e": -0.6}, "over_the_lowest_form_eV": {"r²SCAN": 1.43}}, {"form": "D", "Cl": {"height_A": 2.19, "neighbours_A": {"Ru": [2.08, 2.09, 2.09, 2.09]}, "next_atom_beyond_those_A": 2.71, "Voronoi_volume_A3": 11.8, "from_the_nearest_Ru_site_A": 1.6, "Bader_charge_e": -0.51}, "over_the_lowest_form_eV": {"r²SCAN": 2.42}}], "lowest_form_over_the_lowest_state_of_Cl_here_eV": {"r²SCAN": 1.52, "PBEsol": 1.31, "RPBE": 1.47}, "main_hops": [{"hop": 1, "between_forms": ["B", "B"], "atoms_that_move_A": [["Cl", 2.7]], "Cl_at_the_top": {"height_A": 0.0, "neighbours_A": {"Ru": [2.08, 2.13, 2.13]}, "next_atom_beyond_those_A": 2.44, "Voronoi_volume_A3": 11.5, "Bader_charge_e": -0.62}, "top_over_its_two_ends_eV": {"r²SCAN": [0.65, 0.65]}, "top_over_the_lowest_form_eV": {"r²SCAN": 1.35}}, {"hop": 2, "between_forms": ["C", "D"], "atoms_that_move_A": [["Cl", 2.01]], "Cl_at_the_top": {"height_A": 1.99, "neighbours_A": {"Ru": [2.05, 2.05, 2.06]}, "next_atom_beyond_those_A": 2.48, "Voronoi_volume_A3": 11.2, "Bader_charge_e": -0.6}, "top_over_its_two_ends_eV": {"r²SCAN": [1.64, 0.66]}, "top_over_the_lowest_form_eV": {"r²SCAN": 3.08}}], "lowest_route_along_[1-210]": {"hops_in_a_repeat": 1, "repeat_A": {"[1-210]": 2.7, "[30-3-2]": 0.0}, "highest_hop": 1, "migration_barrier_eV": {"r²SCAN": 1.35, "PBEsol": 1.55, "RPBE": 1.25}}, "lowest_route_along_[30-3-2]": {"hops_in_a_repeat": 7, "repeat_A": {"[1-210]": 4.06, "[30-3-2]": 8.22}, "highest_hop": 2, "migration_barrier_eV": {"r²SCAN": 3.08, "PBEsol": 3.31, "RPBE": 2.85}}}], "result": {"in the perfect crystal": {"carried_in_r²SCAN_by": "Cl as an interstitial, or on a site beside an interstitial Ru atom", "activation_energy_eV": {"r²SCAN": 4.01, "PBEsol": 4.08, "RPBE": 3.82}}, "along [1-210]": {"carried_in_r²SCAN_by": "Cl as an interstitial, or on a site beside an interstitial Ru atom", "activation_energy_eV": {"r²SCAN": 2.87, "PBEsol": 2.86, "RPBE": 2.72}}, "along [30-3-2]": {"carried_in_r²SCAN_by": "Cl as an interstitial, or on a site beside an interstitial Ru atom", "activation_energy_eV": {"r²SCAN": 4.59, "PBEsol": 4.62, "RPBE": 4.32}}, "segregation_energy_eV_negative_if_bound": {"r²SCAN": -1.41, "PBEsol": -1.33, "RPBE": -1.25}, "easiest_top_over_the_lowest_state_in_the_perfect_crystal_eV": {"r²SCAN": 1.46, "PBEsol": 1.53, "RPBE": 1.47}, "easiest_direction_less_the_perfect_crystal_eV": {"r²SCAN": -1.14, "PBEsol": -1.22, "RPBE": -1.1}, "agreement": "The methods agree on the sign. In r²SCAN, PBEsol and RPBE the activation energy is lower along the boundary. They span 0.12 eV, or 10% of the largest.", "with_the_segregation_energy_counted": {"about": "That difference plus the segregation energy is the change in the activation energy of the flux of Cl, while it's dilute and in equilibrium with the perfect crystal. A strongly bound one soon fills its sites, and then gains less.", "easiest_direction_less_the_perfect_crystal_eV": {"r²SCAN": -2.55, "PBEsol": -2.55, "RPBE": -2.35}, "agreement": "The methods agree on the sign. In r²SCAN, PBEsol and RPBE that flux has a lower activation energy along the boundary. They span 0.20 eV, or 8% of the largest."}, "log10_rates": {"about": "The common logarithm of (kT/h) exp(−E/kT), per second, with that activation energy as E. The prefactor is assumed, and entropies and correlation are left out, so it may be off by a few powers of ten.", "at_100_C": {"easiest direction": {"r²SCAN": -25.9, "PBEsol": -25.7, "RPBE": -23.8, "spread": 2.1}, "perfect crystal": {"r²SCAN": -41.3, "PBEsol": -42.2, "RPBE": -38.7, "spread": 3.5}}, "at_400_C": {"easiest direction": {"r²SCAN": -8.3, "PBEsol": -8.3, "RPBE": -7.2, "spread": 1.1}, "perfect crystal": {"r²SCAN": -16.9, "PBEsol": -17.4, "RPBE": -15.5, "spread": 1.9}}}}, "structures": {"of": "Cl as an interstitial, or on a site beside an interstitial Ru atom, at the boundary, relaxed in r²SCAN", "cell_A": [[8.1123, 0.0, 0.0], [4.0562, 8.2173, 0.0], [0.0, 0.0, 26.9493]], "boundary_at_z_A": 13.47, "symbols": "Ru Ru Ru Ru Ru Ru Ru Ru Ru Ru Ru Ru Ru Ru Ru Ru Ru Ru Ru Ru Ru Ru Ru Ru Ru Ru Ru Ru Ru Ru Ru Ru Ru Ru Ru Ru Ru Ru Ru Ru Ru Ru Ru Ru Ru Ru Ru Ru Ru Ru Ru Ru Ru Ru Ru Ru Ru Ru Ru Ru Ru Ru Ru Ru Ru Ru Ru Ru Ru Ru Ru Ru Ru Ru Ru Ru Ru Ru Ru Ru Ru Ru Ru Ru Ru Ru Ru Ru Ru Ru Ru Ru Ru Ru Ru Ru Ru Ru Ru Ru Ru Ru Ru Ru Ru Ru Ru Ru Ru Ru Ru Ru Ru Ru Ru Ru Ru Ru Ru Ru Ru Ru Ru Ru Ru Ru Ru Ru Ru Ru Ru Ru Cl", "lowest_form_A": [[2.03, 3.55, 0.0], [-0.68, 7.32, 0.0], [2.03, 1.07, 1.26], [0.68, 5.48, 1.33], [0.68, 5.48, 25.62], [2.03, 1.07, 25.69], [4.73, 3.55, 0.0], [2.03, 7.32, 0.0], [4.73, 1.07, 1.26], [3.38, 5.48, 1.33], [3.38, 5.48, 25.62], [4.73, 1.07, 25.69], [7.44, 3.55, 0.0], [4.73, 7.32, 0.0], [7.44, 1.07, 1.26], [6.08, 5.48, 1.33], [6.08, 5.48, 25.62], [7.44, 1.07, 25.69], [0.67, 3.08, 2.32], [-0.68, 7.54, 2.61], [-0.68, 5.1, 3.56], [2.03, 1.34, 3.82], [0.68, 7.1, 4.8], [0.68, 3.34, 4.98], [0.68, 0.89, 6.01], [-0.68, 5.32, 6.2], [2.03, 2.88, 7.22], [0.68, 7.32, 7.41], [0.68, 4.88, 8.43], [0.68, 1.11, 8.62], [-0.69, 6.87, 9.59], [2.03, 3.12, 9.86], [2.01, 0.71, 10.82], [0.68, 5.1, 11.01], [0.67, 2.69, 12.11], [-0.76, 7.18, 12.12], [-0.82, 4.54, 13.48], [2.02, 0.86, 13.47], [-0.76, 7.18, 14.84], [0.68, 2.69, 14.84], [0.68, 5.1, 15.94], [2.01, 0.71, 16.13], [2.03, 3.12, 17.08], [-0.69, 6.87, 17.36], [0.68, 1.11, 18.33], [0.68, 4.88, 18.52], [0.68, 7.32, 19.54], [2.03, 2.88, 19.73], [-0.68, 5.32, 20.74], [0.68, 0.89, 20.94], [0.68, 3.34, 21.97], [0.68, 7.1, 22.15], [2.03, 1.34, 23.12], [-0.68, 5.1, 23.39], [-0.68, 7.54, 24.34], [0.67, 3.08, 24.64], [3.38, 3.08, 2.32], [2.03, 7.54, 2.61], [2.03, 5.1, 3.56], [4.73, 1.34, 3.82], [3.38, 7.1, 4.8], [3.38, 3.33, 4.98], [3.38, 0.89, 6.01], [2.03, 5.32, 6.2], [4.73, 2.88, 7.22], [3.39, 7.32, 7.41], [3.38, 4.88, 8.44], [3.38, 1.11, 8.62], [2.04, 6.87, 9.59], [4.73, 3.11, 9.86], [4.73, 0.69, 10.8], [3.4, 5.11, 11.11], [3.38, 2.69, 12.11], [2.12, 7.18, 12.11], [2.16, 4.54, 13.48], [4.73, 0.91, 13.48], [2.12, 7.18, 14.84], [3.38, 2.69, 14.84], [3.4, 5.11, 15.84], [4.73, 0.69, 16.14], [4.73, 3.11, 17.09], [2.04, 6.87, 17.36], [3.38, 1.11, 18.33], [3.38, 4.88, 18.51], [3.39, 7.32, 19.54], [4.73, 2.88, 19.73], [2.03, 5.32, 20.74], [3.38, 0.88, 20.94], [3.38, 3.33, 21.97], [3.38, 7.1, 22.15], [4.73, 1.34, 23.12], [2.03, 5.1, 23.39], [2.03, 7.54, 24.34], [3.38, 3.08, 24.63], [6.08, 3.08, 2.32], [4.73, 7.54, 2.61], [4.73, 5.1, 3.56], [7.44, 1.34, 3.82], [6.08, 7.1, 4.8], [6.08, 3.33, 4.98], [6.08, 0.89, 6.01], [4.73, 5.32, 6.21], [7.44, 2.88, 7.22], [6.08, 7.32, 7.41], [6.08, 4.88, 8.44], [6.09, 1.11, 8.62], [4.73, 6.88, 9.6], [7.44, 3.12, 9.86], [7.46, 0.71, 10.82], [6.06, 5.11, 11.11], [6.08, 2.69, 12.11], [4.73, 7.15, 12.19], [4.73, 4.63, 13.47], [7.45, 0.86, 13.47], [4.73, 7.15, 14.76], [6.08, 2.69, 14.84], [6.06, 5.11, 15.84], [7.46, 0.71, 16.13], [7.44, 3.12, 17.08], [4.73, 6.88, 17.35], [6.09, 1.11, 18.33], [6.08, 4.88, 18.51], [6.08, 7.32, 19.54], [7.44, 2.88, 19.73], [4.73, 5.32, 20.74], [6.08, 0.88, 20.94], [6.08, 3.33, 21.97], [6.08, 7.1, 22.15], [7.44, 1.34, 23.12], [4.73, 5.1, 23.39], [4.73, 7.54, 24.34], [6.08, 3.08, 24.63], [0.68, 6.15, 13.48]], "top_of_the_easiest_route_A": [[2.03, 3.55, 0.0], [-0.68, 7.32, 0.0], [2.03, 1.07, 1.26], [0.68, 5.48, 1.33], [0.68, 5.48, 25.62], [2.03, 1.07, 25.69], [4.73, 3.55, 0.0], [2.03, 7.32, 0.0], [4.73, 1.07, 1.26], [3.38, 5.48, 1.33], [3.38, 5.48, 25.62], [4.73, 1.07, 25.69], [7.44, 3.55, 0.0], [4.73, 7.32, 0.0], [7.44, 1.07, 1.26], [6.08, 5.48, 1.33], [6.08, 5.48, 25.62], [7.44, 1.07, 25.69], [0.67, 3.08, 2.31], [-0.68, 7.54, 2.6], [-0.68, 5.1, 3.55], [2.03, 1.34, 3.82], [0.68, 7.1, 4.79], [0.68, 3.33, 4.97], [0.68, 0.88, 6.0], [-0.68, 5.32, 6.18], [2.03, 2.88, 7.2], [0.68, 7.32, 7.4], [0.67, 4.88, 8.39], [0.68, 1.1, 8.6], [-0.69, 6.87, 9.59], [2.01, 3.11, 9.81], [2.04, 0.65, 10.8], [0.63, 5.14, 11.0], [0.64, 2.68, 12.07], [-0.65, 7.12, 12.18], [-0.9, 4.61, 13.48], [2.01, 0.76, 13.47], [-0.65, 7.12, 14.77], [0.64, 2.68, 14.88], [0.63, 5.14, 15.95], [2.04, 0.65, 16.15], [2.0, 3.11, 17.14], [-0.69, 6.87, 17.36], [0.68, 1.1, 18.35], [0.67, 4.88, 18.56], [0.68, 7.32, 19.55], [2.03, 2.88, 19.75], [-0.68, 5.32, 20.76], [0.67, 0.88, 20.95], [0.68, 3.33, 21.98], [0.68, 7.1, 22.16], [2.03, 1.34, 23.13], [-0.68, 5.1, 23.4], [-0.68, 7.54, 24.35], [0.67, 3.08, 24.64], [3.38, 3.08, 2.31], [2.03, 7.53, 2.6], [2.03, 5.1, 3.55], [4.73, 1.34, 3.82], [3.38, 7.1, 4.78], [3.38, 3.33, 4.97], [3.38, 0.88, 5.99], [2.03, 5.32, 6.19], [4.74, 2.88, 7.19], [3.39, 7.31, 7.39], [3.38, 4.87, 8.42], [3.38, 1.11, 8.59], [2.04, 6.87, 9.58], [4.77, 3.11, 9.79], [4.74, 0.67, 10.78], [3.34, 5.14, 11.06], [3.45, 2.59, 11.87], [2.05, 7.27, 12.12], [1.42, 5.37, 13.48], [4.76, 0.82, 13.48], [2.05, 7.27, 14.83], [3.45, 2.59, 15.08], [3.34, 5.14, 15.89], [4.74, 0.67, 16.17], [4.77, 3.11, 17.16], [2.04, 6.87, 17.37], [3.38, 1.11, 18.36], [3.38, 4.87, 18.53], [3.39, 7.31, 19.56], [4.74, 2.88, 19.76], [2.03, 5.32, 20.76], [3.38, 0.88, 20.96], [3.38, 3.33, 21.98], [3.38, 7.1, 22.17], [4.73, 1.34, 23.13], [2.03, 5.1, 23.4], [2.03, 7.53, 24.35], [3.38, 3.08, 24.64], [6.08, 3.08, 2.31], [4.73, 7.53, 2.6], [4.73, 5.09, 3.55], [7.44, 1.34, 3.82], [6.08, 7.1, 4.78], [6.09, 3.33, 4.97], [6.09, 0.88, 6.0], [4.73, 5.32, 6.19], [7.44, 2.89, 7.2], [6.08, 7.32, 7.4], [6.09, 4.89, 8.41], [6.1, 1.1, 8.6], [4.72, 6.85, 9.61], [7.44, 3.14, 9.85], [7.48, 0.73, 10.81], [6.06, 5.11, 11.12], [6.08, 2.71, 12.09], [4.74, 7.15, 12.19], [4.68, 4.71, 13.47], [7.45, 0.84, 13.48], [4.73, 7.15, 14.76], [6.08, 2.71, 14.86], [6.06, 5.11, 15.83], [7.48, 0.73, 16.14], [7.44, 3.14, 17.1], [4.72, 6.85, 17.34], [6.1, 1.1, 18.35], [6.09, 4.89, 18.54], [6.08, 7.32, 19.55], [7.44, 2.89, 19.75], [4.73, 5.32, 20.76], [6.09, 0.88, 20.95], [6.09, 3.33, 21.98], [6.08, 7.1, 22.16], [7.44, 1.34, 23.13], [4.73, 5.09, 23.4], [4.73, 7.53, 24.35], [6.08, 3.08, 24.64], [2.44, 3.56, 13.47]]}, "run_times": ["search for forms and paths on the learned potential PET-MAD, 26 runs (95 to 133 atoms): 2 to 1,887 s each on 8 vCPUs (AMD EPYC, Intel Xeon).", "search for forms and paths on the learned potential PET-MAD, 2 runs (131 to 133 atoms): 3,947 to 4,331 s each on 16 vCPUs (AMD EPYC).", "force constants on the learned potential PET-MAD, from which DFT's optimiser starts, 17 runs (131 to 133 atoms): 44 to 228 s each on 8 vCPUs (AMD EPYC, Intel Xeon).", "r²SCAN relaxations of forms, paths and saddles in the DFT code, 22 runs (131 to 133 atoms): 13 to 157 s each on one H100.", "r²SCAN single point, with a search for lower electronic states, in the DFT code, 14 runs (131 to 133 atoms): 45 to 75 s each on one H100.", "PBEsol stresses of the perfect crystal, for its lattice, in the DFT code (2 atoms): 13 s on 16 vCPUs (AMD EPYC).", "PBEsol single point, with a search for lower electronic states, in the DFT code, 8 runs (131 to 133 atoms): 23 to 26 s each on one H100.", "RPBE stresses of the perfect crystal, for its lattice, in the DFT code (2 atoms): 13 s on 16 vCPUs (AMD EPYC).", "RPBE single point, with a search for lower electronic states, in the DFT code, 8 runs (131 to 133 atoms): 24 to 41 s each on one H100.", "r²SCAN single point, with a search for lower electronic states, in the DFT code (132 atoms): 51 s on one H200.", "r²SCAN relaxations of forms, paths and saddles in the DFT code, 9 runs (95 to 97 atoms): 210 to 1,091 s each on 8 vCPUs (AMD EPYC 9755, Intel Xeon 6975P-C).", "r²SCAN single point, with a search for lower electronic states, in the DFT code, 9 runs (95 to 97 atoms): 676 to 1,368 s each on 8 vCPUs (AMD EPYC, AMD EPYC 9755, Intel Xeon).", "PBEsol single point, with a search for lower electronic states, in the DFT code, 7 runs (95 to 97 atoms): 264 to 459 s each on 8 vCPUs (AMD EPYC, AMD EPYC 9755).", "RPBE single point, with a search for lower electronic states, in the DFT code, 7 runs (95 to 97 atoms): 291 to 627 s each on 8 vCPUs (AMD EPYC, AMD EPYC 9755, Intel Xeon)."]}